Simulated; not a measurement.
{"formula": "Cs2(H3PO4)(SeO4)", "space_group": "P2_1/c", "property": "spin–orbit splittings at the band edges", "method": {"name": "r²SCAN with spin–orbit coupling", "program": "dft", "known_error": "In our tests on 11 semiconductors with no atom heavier than tellurium, r²SCAN's split-off energies were typically 5% under the measured ones (in Carrier and Wei, arXiv:cond-mat/0403409), while its gaps are usually too narrow, and its spin splittings have had only one test against measurement (Sakano et al., arXiv:1205.3005)."}, "notes": ["The bands, and so the gap, were made self-consistent with spin–orbit coupling, with no atom moved.", "The crystal has an inversion, which with time reversal keeps every level twofold, so no band's spins are split.", "Coordinates of k are in the reciprocal axes of the conventional cell.", "The remaining notes are on the crystal's structure and ground state.", "The gap in r²SCAN is typically 20 to 30% too narrow, by our tests."], "structure": {"cell": {"a": 12.243, "b": 7.906, "c": 10.163, "beta": 90.7}, "sites": [["Cs", "4e", 0.0567, 0.1581, 0.3288], ["Cs", "4e", 0.4446, 0.6574, 0.6778], ["H", "4e", 0.1899, 0.0531, 0.0681], ["H", "4e", 0.2354, 0.5098, 0.2678], ["H", "4e", 0.298, 0.626, 0.928], ["P", "4e", 0.1751, 0.6675, 0.4346], ["Se", "4e", 0.3192, 0.1592, 0.5633], ["O", "4e", 0.0863, 0.7058, 0.9244], ["O", "4e", 0.1705, 0.5719, 0.5702], ["O", "4e", 0.1685, 0.5266, 0.3263], ["O", "4e", 0.1996, 0.2471, 0.0804], ["O", "4e", 0.2928, 0.7444, 0.4236], ["O", "4e", 0.3206, 0.061, 0.4193], ["O", "4e", 0.3336, 0.0159, 0.6815], ["O", "4e", 0.4191, 0.2043, 0.0721]], "relaxed_in": "r²SCAN", "starting_structure": "a calculated one from the Materials Project"}, "values": {"r²SCAN_gap_without_the_coupling_eV": 5.24, "r²SCAN_gap_with_the_coupling_eV": 5.24, "valence_top_at": "near k = (0.5, 0.33, −0.25)", "conduction_bottom_at": "Γ", "valence_spin_splitting_meV": 0, "valence_spin_splitting_coefficient_α_eV_Å": 0, "conduction_spin_splitting_meV": 0, "conduction_spin_splitting_coefficient_α_eV_Å": 0}, "ground_state": {"method": "r²SCAN", "program": "dft", "energy_above_hull_meV_per_atom": 0, "magnetic_order": "none"}, "notes_on_the_results": {"notes": ["Without the coupling, neither edge is a threefold level that lies clear of the other bands, so no split-off energy is given."]}, "run_times": {"this_property": ["r²SCAN+SOC single point with band energies (60 atoms, 12 k-points, with a search for the band edges over many further k-points): 71 s on 16 vCPUs (AMD EPYC)."]}}